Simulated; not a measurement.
{"formula": "LaMg5Pt2", "space_group": "Immm", "property": "Bader charges", "method": {"name": "r²SCAN, with Bader's analysis of the density", "program": "our DFT code", "known_error": "In our tests on over 100 crystals, our DFT code's and VASP's mean charges of an element differed by 0.01 e in the median, and by about 0.3 e at most, in perchlorates, where our DFT code's match a calculation with all the electrons."}, "notes": ["Sites are numbered by element in the order of the structure's list, and are given only where an element's atoms differ by 0.05 e or more.", "A Bader charge is not an oxidation state: in a salt it's usually smaller, and in an alloy it also counts how the atoms share the space.", "Our own script averages the atoms' charges, and gives any maximum of the density on a bond between two like atoms of a non-metal or metalloid to those atoms.", "Electrons between the atoms, as in an electride, count as an atom's unless the density has a maximum there.", "The values leave out spin–orbit coupling."], "structure": {"cell": {"a": 4.227, "b": 8.253, "c": 9.994}, "sites": [["La", "2a", 0, 0, 0], ["Mg", "2d", 0.5, 0, 0.5], ["Mg", "8l", 0, 0.1823, 0.3348], ["Pt", "4j", 0.5, 0, 0.2325]], "relaxed_in": "r²SCAN", "starting_structure": "a calculated one from the Alexandria database"}, "values": {"mean_charges_e": {"La": 1.53, "Mg": 1.23, "Pt": -3.85}, "charges_of_unlike_sites_e": {"Mg1": 1.16, "Mg2": 1.25}, "mean_basin_volumes_Å3": {"La": 24.8, "Mg": 10.1, "Pt": 49.4}}, "ground_state": {"method": "r²SCAN", "program": "our DFT code", "energy_above_hull_meV_per_atom": 13, "magnetic_order": "none"}, "run_times": {"this_property": ["Our DFT code, r²SCAN single point with Bader charges (8 atoms, 540 k-points): 23 s on 4 vCPUs (AMD EPYC)."]}}